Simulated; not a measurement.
{"formula": "MgHgO2", "space_group": "R-3m", "property": "point defect", "of": {"defect": "Gd on Hg's site"}, "method": {"name": "HSE06 supercell at one k-point, with the atoms held where r²SCAN left them after a search in PBEsol, and corrected for its size, with the 4f electrons of Gd held in the core, as many as Gd³⁺ has", "program": "VASP 6.6.1, with our DFT code for the band gap and the permittivities, and pydefect 0.10.1 for the correction", "known_error": "This sort of defect wasn't checked systematically, but donors' levels deeper than 0.1 eV were 0.3 eV from measured ones on average, and anion vacancies' 0.5 eV; any level at which the 4f shell of Gd gains or loses an electron is missing, and so is any charge that needs one."}, "notes": ["Charges from +1 to −3 were calculated, in a supercell of 64 atoms whose images lie 9.5 Å apart. There, at one mean-value k-point, away from Γ, VASP relaxed 15 defect structures with PBEsol, and then, with r²SCAN, the best at each charge that the defect held. A relaxation stops, often at its first step in the second functional, once it is predicted to gain under 4 meV more in the first or 8 meV in the second, and that gain is counted. One that runs out of steps may have up to 50 meV left. The size correction (after Kumagai and Oba) uses a static permittivity of 7.3 to 9.9 by axis.", "The 4f electrons of Gd are held in the core, so any band edge, level or trapping that they would bring is left out.", "Only the nearest neighbours are listed, so longer bonds may be left out.", "The remaining notes are on the crystal's structure and ground state.", "The gap in r²SCAN is typically 20 to 30% too narrow, by our tests.", "With spin–orbit coupling a gap in r²SCAN is usually too narrow, so it needn't be nearer the real one than the gap without."], "caution": "Some of these results are doubtful; see the notes after them.", "values": {"host_band_gap_eV": 3.21, "stable_charges": [1, 0], "further_charges_may_be_stable": true, "transition_levels": [{"charges": "+1/0", "above_valence_band_eV": 2.69, "below_conduction_band_eV": 0.52}]}, "structure": {"cell": {"a": 3.199, "c": 18.042}, "sites": [["Mg", "3a", 0, 0, 0], ["Hg", "3b", 0, 0, 0.5], ["O", "6c", 0, 0, 0.3905]], "relaxed_in": "r²SCAN", "starting_structure": "a calculated one, made by putting other elements into a structure from the Materials Project or the Crystallography Open Database and relaxing it with the learned potential PET-OMat"}, "ground_state": {"method": "r²SCAN", "program": "our DFT code", "energy_above_hull_meV_per_atom": 0, "magnetic_order": "none"}, "notes_on_the_results": {"notes": ["VASP then ran HSE06 on four of the defect's structures and on the perfect cell, with the atoms held. Those are the states that were stable in r²SCAN or might become so, and the hybrid hasn't tested any other charge. The valence-band top is the perfect cell's highest level, moved by r²SCAN's step from its k-point to the true top, and the gap of 3.2 eV is HSE06's by our DFT code. These values leave out spin–orbit coupling, which narrows the ground state's gap by 0.13 eV.", "As the Fermi level rises through the gap, the defect's charge goes from +1 to 0. (+1/0) lies 2.69 eV above the valence-band top and 0.52 eV below the conduction-band bottom. No negative state was found to be stable in the gap (but no starting structure put a second electron into the first one's distortion).", "Counting from the valence-band top, the study from r²SCAN's energies, in the same gap, has (+1/0) at 2.54 eV. That study's energy at a charge of 0 isn't plain r²SCAN's, whose self-interaction tends to spread a carrier. The trapped electron's energy is taken from its orbital, as calculated in the same structure without that carrier. Not all of that study's levels are settled.", "At a charge of +1, it has 2 O at 2.05 Å, where Hg had 2 O at 1.98 Å, and lies 0.8 Å off the site. At a charge of 0, with one unpaired electron and 38% of the atoms' spin on one Gd, it has 2 O at 2.07 Å, where Hg had 2 O at 1.98 Å, and lies 0.6 Å off the site.", "With self-interaction taken out, the study in r²SCAN traps an electron 0.67 eV from the conduction-band bottom, at a charge of 0. Methods can differ by half an eV or more on such a carrier, even on one structure.", "HSE06 often makes so wide a gap too narrow, by a few tenths of an eV or, in the widest, by over 2 eV, so levels may lie further from one edge or both than is given, and one just inside the true gap may be missed."]}, "run_times": {"this_property": ["Our DFT code, r²SCAN single point (4 atoms, 196 k-points): 3 s on 4 vCPUs (AMD EPYC 9R45).", "Our DFT code, HSE06 single point with band energies (4 atoms, 196 k-points, bands at 3 k-points): 15 s on 16 vCPUs (Intel Xeon).", "Our DFT code, r²SCAN single point with band energies (4 atoms, 432 k-points, bands at 4 k-points): 4 s on 4 vCPUs (Intel Xeon 6975P-C).", "Our DFT code, r²SCAN DFPT Γ-point phonons, permittivity and Born charges with their ground state (4 atoms, 338 k-points, further k-points of its own for the field's response): 25 s on 4 vCPUs (Intel Xeon 6975P-C).", "pydefect, finite-size charge corrections, 27 runs: 2 to 5 s each on 4 vCPUs (AMD EPYC), summing to 76 s.", "Its runs, timed or not, include those on the perfect crystal, and the semilocal search for the defect's structures."]}}